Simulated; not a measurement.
{"formula": "C26H34Cl2N6O4", "space_group": "P-1", "property": "band gap", "method": {"name": "HSE06, without phonons or spin–orbit coupling, but for the values that name the coupling", "program": "dft", "known_error": ""}, "notes": ["Coordinates of k are in the reciprocal axes of the conventional cell."], "values": {"band_gap_eV": 4.0, "gap_type": "direct", "valence_top_at": "zone-boundary point k = (0.5, 0.5, 0)", "conduction_bottom_at": "zone-boundary point k = (0.5, 0.5, 0)", "least_direct_gap_eV": 4.0, "band_gap_with_spin_orbit_eV": 4.0}, "structure": {"cell": {"a": 7.461, "b": 9.657, "c": 10.201, "alpha": 69.79, "beta": 71.89, "gamma": 82.55}, "sites": [["C", "2i", 0.0236, 0.0336, 0.2283], ["C", "2i", 0.0308, 0.8839, 0.2679], ["C", "2i", 0.1261, 0.2764, 0.0435], ["C", "2i", 0.133, 0.1213, 0.0887], ["C", "2i", 0.1452, 0.8107, 0.1697], ["C", "2i", 0.1516, 0.6564, 0.2057], ["C", "2i", 0.2384, 0.3545, 0.9091], ["C", "2i", 0.2535, 0.0524, 0.9903], ["C", "2i", 0.2563, 0.8937, 0.0298], ["C", "2i", 0.2613, 0.593, 0.1046], ["C", "2i", 0.3589, 0.2763, 0.8219], ["C", "2i", 0.3638, 0.6853, 0.9685], ["C", "2i", 0.4544, 0.0047, 0.5758], ["H", "2i", 0.0509, 0.1834, 0.6258], ["H", "2i", 0.0644, 0.9095, 0.6984], ["H", "2i", 0.0317, 0.3315, 0.1161], ["H", "2i", 0.075, 0.2665, 0.3608], ["H", "2i", 0.0681, 0.5893, 0.3117], ["H", "2i", 0.2555, 0.3047, 0.3839], ["H", "2i", 0.2356, 0.474, 0.8684], ["H", "2i", 0.2679, 0.4744, 0.1294], ["H", "2i", 0.2977, 0.4751, 0.5019], ["H", "2i", 0.3163, 0.0692, 0.3425], ["H", "2i", 0.3227, 0.8834, 0.4283], ["H", "2i", 0.3544, 0.0979, 0.5738], ["H", "2i", 0.381, 0.9038, 0.6492], ["H", "2i", 0.4531, 0.335, 0.7168], ["H", "2i", 0.4506, 0.6384, 0.8859], ["H", "2i", 0.4776, 0.3822, 0.4509], ["H", "2i", 0.4756, 0.9549, 0.2615], ["O", "2i", 0.2103, 0.2454, 0.3397], ["O", "2i", 0.3402, 0.3864, 0.4746], ["N", "2i", 0.3661, 0.1307, 0.86], ["N", "2i", 0.3636, 0.8307, 0.9313], ["N", "2i", 0.402, 0.9749, 0.3603], ["Cl", "2i", 0.2231, 0.6658, 0.5845]], "relaxed_in": "r²SCAN+rVV10", "starting_structure": "a measured one from the Crystallography Open Database"}, "ground_state": {"method": "r²SCAN+rVV10", "program": "dft", "energy_above_hull_meV_per_atom": 140, "band_gap_eV": 3.31, "magnetic_order": "none"}, "notes_on_the_results": {"notes": ["The conduction bands are as low at the zone-boundary point k = (0, 0.5, 0), to within 0.01 eV.", "Spin–orbit coupling doesn't change the gap in r²SCAN on this structure, and so is taken not to change HSE06's.", "The remaining notes are on the crystal's structure and ground state.", "Its volume ends 8% smaller than in the measured structure from which it began. The calculation leaves out thermal and zero-point expansion."]}, "run_times": {"this_property": ["HSE06 single point with band energies (72 atoms, 12 k-points, bands at 6 k-points): 58 s on 32 vCPUs (Intel Xeon).", "r²SCAN single point, 2 runs (72 atoms): 13 s (18 k-points) and 18 s (72 k-points) on 16 vCPUs.", "r²SCAN single point with band energies, 2 runs (72 atoms, 18 k-points): 33 s (bands at 39 k-points) and 51 s (bands at 78 k-points) on 16 vCPUs (Intel Xeon).", "r²SCAN+SOC single point with band energies (72 atoms, 18 k-points, with a search for the band edges over many further k-points): 26 s on 16 vCPUs (AMD EPYC).", "Together these used 69 vCPU-minutes.", "Of these, the runs added for a study of the band edges with spin–orbit coupling (methods run: r²SCAN, r²SCAN+SOC) used 38 vCPU-minutes.", "A calculation may also rest on runs that weren't added for it."]}}